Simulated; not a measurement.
{"formula": "In7GaP8", "space_group": "F-43m", "property": "piezoelectric response", "method": {"name": "r²SCAN+rVV10, from the Berry phases and stresses of strained cells, the Born charges and the vibrations at Γ, at 0 K, with the response to a field in r²SCAN", "program": "dft", "known_error": "In our tests of r²SCAN on three crystals like wurtzite, d₃₃ was 2 to 20% from the measured one, and a soft crystal's coefficients, or those whose electrons' and atoms' parts largely cancel, can be much further off."}, "notes": ["The coefficients are the independent ones of one domain, in Voigt's notation, with x along a and y in the plane of a and b. e is for a held strain, and d for a free crystal."], "caution": "Some of these results are doubtful; see the notes after them.", "structure": {"cell": {"a": 11.661}, "sites": [["In", "4a", 0, 0, 0], ["In", "24g", 0.0004, 0.25, 0.25], ["Ga", "4b", 0.5, 0.5, 0.5], ["P", "16e", 0.3804, 0.3804, 0.3804], ["P", "16e", 0.875, 0.875, 0.875]], "relaxed_in": "r²SCAN+rVV10", "starting_structure": "an ordered model of a disordered alloy, made by putting other elements into a structure from the Materials Project or the Crystallography Open Database and relaxing it with the learned potential PET-OMat"}, "values": {"largest_longitudinal_e_C_per_m2": 0.02, "largest_longitudinal_d_pC_per_N": 0.2, "largest_shear_d_pC_per_N": 0.3, "size_of_hydrostatic_d_pC_per_N": 0.0, "largest_longitudinal_g_mV_m_per_N": 1.7, "largest_thickness_coupling_k2_percent": 0.0, "largest_shear_thickness_coupling_k2_percent": 0.0, "largest_clamped_film_e31f_C_per_m2": 0.02, "largest_harvesting_figure_GPa": 0.0, "e_C_per_m2": {"e14": -0.02}, "d_pC_per_N": {"d14": -0.3}, "elastic_constants_GPa": {"C11": 104, "C12": 57.1, "C44": 47.7}}, "ground_state": {"method": "r²SCAN+rVV10", "program": "dft", "energy_above_hull_meV_per_atom": 14, "magnetic_order": "none"}, "notes_on_the_results": {"notes": ["The longitudinal e is largest in size along [111], at −0.02 C/m². Of that, +0.91 comes from the electrons with the atoms held, and −0.93 from the atoms' shifts, to which the vibration at 305 cm⁻¹ (76% P and 15% In, by kinetic energy) gives −0.81.", "A plate's most nearly longitudinal thickness vibration has a coupling k² of under 0.1%, however the plate is cut. A shear thickness vibration's k² is under 0.1% in any cut.", "In a film that its substrate holds in the plane, the transverse coefficient e₃₁,f, which is the charge on its faces for a stretch in the plane, is up to 0.02 C/m² in size, with the film's normal along [001]. The harvesting figure e₃₁,f²/ε is under 0.1 GPa.", "In size, the largest longitudinal d is 0.2 pC/N, along [111]. The largest voltage coefficient g of a plate with electrodes on its faces, which is d over the free crystal's permittivity, both along its normal, is 1.7 mV m/N, along [111]. The largest shear coefficient of any cut is 0.3 pC/N in size, with the field along [001], and the shear in the plane normal to the field. The crystal isn't polar, so an equal pressure on all sides gives no polarisation.", "No total e here reaches 0.1 C/m², and two programs' values can differ by 0.02 C/m², so e and the figures that follow from it are rough.", "The remaining notes are on the crystal's structure and ground state.", "At its size, the gap in r²SCAN+rVV10 is typically 20 to 40% too narrow, by our tests, and can be under half the real one."]}, "run_times": {"this_property": ["r²SCAN+rVV10 finite-difference Γ-point phonons with their ground state (16 atoms, 4×4×4 k-mesh): 44 s on 16 vCPUs (AMD EPYC).", "r²SCAN DFPT permittivity and Born charges with their ground state (16 atoms, 4×4×4 k-mesh, 6×6×6 k-mesh for the density and further k-points of its own for the field's response): 37 s on 16 vCPUs (AMD EPYC).", "r²SCAN+rVV10 single point with Berry-phase polarisation, 3 runs (16 atoms, 4×4×4 k-mesh): 46 s to 1.7 min each on 4 vCPUs (AMD EPYC), summing to 4.1 min.", "Together these used 38 vCPU-minutes."]}}